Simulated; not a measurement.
{"formula": "Ag2CoCr2S6", "space_group": "C2/m", "property": "magnetocrystalline anisotropy and orbital moments", "method": {"name": "r²SCAN with spin–orbit coupling, in the projected form, by second variation, summed by tetrahedra", "program": "dft", "known_error": "On 20 ferromagnetic metals in our tests, given their measured structures and orders, it had the measured easy direction for 16 and the anisotropy constant within a factor of two for 10, but another order can reverse its sign. r²SCAN has no unique form for spins that can tilt. On 60 random magnets with small cells, in the DFT code but with smearing, older PAW data and coarser k-meshes, the spin–orbit part in its multicollinear form, which we trust less, differed from the projected form's by a median of 21%, and had the other sign for 6. In the projected form, second variation came within 10% of self-consistent runs for 56 of the 58 of those that had both."}, "notes": ["The anisotropy field is 2K/M, the magnetic hardness is √(K/μ₀M²), and the bound on the energy product is for a coercivity as large as that field.", "The anisotropy is for 0 K, and includes the dipolar energy. We haven't tested the orbital moments against measurements.", "An element's sites are numbered as they come in the structure.", "The remaining notes are on the crystal's structure and ground state.", "r²SCAN can give a metal moments that are too large, or that the real one lacks, and can choose the wrong order."], "caution": "The crystal's structure or ground state is in some doubt; see the notes after the results.", "structure": {"cell": {"a": 5.973, "b": 9.988, "c": 7.274, "beta": 100.34}, "sites": [["Ag", "4g", 0, 0.1558, 0], ["Co", "2c", 0, 0, 0.5], ["Cr", "4h", 0, 0.3483, 0.5], ["S", "4i", 0.3507, 0, 0.6891], ["S", "8j", 0.1223, 0.163, 0.3278]], "relaxed_in": "r²SCAN", "starting_structure": "a calculated one from the Alexandria database"}, "values": {"anisotropy_constant_MJ_per_m3": 0.18, "anisotropy_energy_meV_per_magnetic_atom": 0.12, "easy_axis": "[3 0 −4]", "hard_axis": "[1 0 0.58]", "direction_is_clear_of_the_k_point_error": true, "anisotropy_field_T": 1.7, "magnetic_hardness_parameter": 1.75, "bound_on_the_energy_product_kJ_per_m3": 15, "spin_magnetisation_T": 0.27, "orbital_moments_μB": {"spins along [3 0 −4]": {"Cr": -0.023, "S1": 0.008}, "spins along b": {"Cr": -0.019, "S1": 0.0}}}, "ground_state": {"method": "r²SCAN", "program": "dft", "energy_above_hull_meV_per_atom": 68, "magnetic_order": "ferromagnetic", "kind_of_order_is_decided_in_this_method": false}, "notes_on_the_results": {"notes": ["Spin–orbit coupling is added to the collinear state by second variation. In r²SCAN the spin moments within atomic spheres are Co 0.05, Cr 2.50, S1 −0.12, S2 −0.08 μB.", "The easiest direction is [3 0 −4]. Spins along b cost 0.121 meV per magnetic atom more, and along [1 0 0.58], the hardest, 0.196. The barrier between the first two is K = 0.182 MJ/m³, to within about 0.024 from the k-points and how they are summed.", "In meV per magnetic atom, the energy along b less that along [3 0 −4] is made of +0.116 from spin–orbit coupling in second variation with smearing, +0.031 from removing the smearing and −0.027 from the dipolar fields between the atoms (without a sample's shape). Half the change in each element's spin–orbit energy is Ag +0.005, Co −0.004, Cr +0.071, S +0.042. That splits what two elements cause together equally between them, and would add up to the first part if second order were exact.", "Orbital moments are means over a site's atoms, projected on orthogonalised (Löwdin) atomic orbitals, in second variation, and positive where parallel to the atom's spin.", "The dipolar part is summed over the spin density of the run without spin–orbit coupling. It leaves out each atom's field on itself, taking an atom to be all the points that lie nearest to it.", "In its projected form, r²SCAN sees the spin density only along the direction that is being tested, so a tilt of the spins away from that direction has no exchange field.", "The finest k-mesh has 1,536 points. The directions' energies are summed on it by tetrahedra, which have no smearing but converge more slowly with the k-mesh. The density, the spin and orbital moments and the elements' shares have a Gaussian smearing of 0.1 eV. The PAW data and the cutoff, of 561 eV, are the defaults of the DFT code.", "The remaining notes are on the crystal's structure and ground state.", "The magnetic order is undecided, since the lowest states are too close to rank with confidence.", "The ground state's bands, in r²SCAN, touch or overlap only slightly, and that functional can close a real gap."]}, "run_times": {"this_property": ["r²SCAN single point (11 atoms, 192 k-points, spin-polarised): 30 s on 8 vCPUs (Intel Xeon).", "NumPy and SciPy, dipolar sum over the spin density: 5 s on 8 vCPUs (Intel Xeon).", "r²SCAN single point with force-theorem magnetic anisotropy, continued from the converged state (11 atoms, 192 k-points, 1,536-point k-mesh for the non-self-consistent bands, spin-polarised): 3.2 min on 8 vCPUs (Intel Xeon).", "Together these used 30 vCPU-minutes."]}}